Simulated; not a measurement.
{"formula": "CsY(BH4)4", "space_group": "I4_1/a", "property": "refractive index and optical absorption", "method": {"name": "r²SCAN by independent particles, moved to HSE06's gap, without excitons, local fields, phonons or spin–orbit coupling", "program": "dft", "known_error": "In our tests on 54 crystals with direct gaps over 1.2 eV, it missed the refractive index measured below the gap by 3% on average, while Abbe numbers were about a quarter too high, and absorption near the edge was often only half the measured."}, "notes": ["The onsets share the error of HSE06's gap. In our tests on 19 crystals other than halides to which it gave over 6 eV, HSE06 missed the measured gap, mostly an edge of absorption, by 0.65 eV on average, and was usually too narrow.", "Coordinates of k are in the reciprocal axes of the conventional cell.", "The remaining notes are on the crystal's structure and ground state.", "The gap in r²SCAN is typically 20 to 30% too narrow, by our tests."], "structure": {"origin_choice": 2, "cell": {"a": 7.576, "c": 18.629}, "sites": [["Cs", "4a", 0, 0.25, 0.125], ["Y", "4b", 0, 0.25, 0.625], ["B", "16f", 0.1124, -0.0022, 0.6962], ["H", "16f", 0.0435, 0.4712, 0.7099], ["H", "16f", 0.1203, 0.4681, 0.369], ["H", "16f", 0.1271, 0.0801, 0.9805], ["H", "16f", 0.1151, 0.446, 0.543]], "relaxed_in": "r²SCAN", "starting_structure": "a calculated one from the Materials Project"}, "values": {"refractive_index_at_long_wavelengths": 1.56, "electronic_permittivity": 2.44, "refractive_index_at_589_nm": 1.58, "refractive_index_at_589_nm_by_polarisation": {"across c": 1.58, "along c": 1.57}, "birefringence_at_long_wavelengths": 0.009, "birefringence_at_589_nm": 0.01, "abbe_number": 44, "onset_of_direct_absorption_at_1_per_μm_eV": 7.42, "onset_above_band_gap_eV": 0.02, "onset_of_direct_absorption_at_10_per_μm_eV": 7.53, "direct_absorption_at_589_nm_per_μm": 0, "efficiency_of_an_ideal_solar_cell_0.5_μm_thick_by_direct_absorption_percent": 0.0}, "ground_state": {"method": "r²SCAN", "program": "dft", "energy_above_hull_meV_per_atom": 0, "magnetic_order": "none"}, "notes_on_the_results": {"notes": ["Every transition is moved up by 0.84 eV, which makes the least direct gap 7.42 eV, as in HSE06. That is also its band gap, to within 0.02 eV.", "The transition across r²SCAN's least direct gap, at the zone-boundary point k = (0, 0, 1), is weak: its Kane energy 2|p|²/m is 0.51 eV, as a mean over polarisations (0.00 across c and 1.5 along c). Several states lie at each end, and the Kane energy is summed over those at one end. The first transition at that point whose mean Kane energy is 1 eV or more lies 0.15 eV higher.", "The polarisations' onsets lie close together: their spread, from where one reaches 1 per μm to where all do, is 0.05 eV.", "Up to 14 eV, the mean ε₂, smoothed, has peaks of 5.7 at 8.2 eV and 2.8 at 10.5 eV."]}, "run_times": {"this_property": ["HSE06 single point with band energies (44 atoms, 9 k-points, bands at 5 k-points): 17 s on 16 vCPUs (AMD EPYC).", "r²SCAN single point with independent-particle optics (44 atoms, 32 k-points, 146 empty bands): 5.2 min on 4 vCPUs (AMD EPYC).", "r²SCAN single point with independent-particle optics (44 atoms, 32 k-points, 1 k-point for the optics, 101 empty bands): 9 s on 16 vCPUs (AMD EPYC).", "Together these used 28 vCPU-minutes."]}}